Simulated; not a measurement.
{"formula": "Ag2CdIBr3", "space_group": "P1", "property": "spin–orbit splittings at the band edges", "method": {"name": "r²SCAN with spin–orbit coupling", "program": "dft", "known_error": "In our tests on 11 semiconductors with no atom heavier than tellurium, r²SCAN's split-off energies were typically 5% under the measured ones (in Carrier and Wei, arXiv:cond-mat/0403409), while its gaps are usually too narrow, and its spin splittings have had only one test against measurement (Sakano et al., arXiv:1205.3005)."}, "notes": ["The bands, and so the gap, were made self-consistent with spin–orbit coupling, with no atom moved.", "Coordinates of k are in the reciprocal axes of the conventional cell.", "The remaining notes are on the crystal's structure and ground state.", "r²SCAN+rVV10 puts Cu's and Ag's filled d levels too high, so such a compound's gap is typically 1 to 2 eV too narrow, and can close.", "With spin–orbit coupling a gap in r²SCAN+rVV10 is usually too narrow, so it needn't be nearer the real one than the gap without."], "structure": {"cell": {"a": 6.114, "b": 6.063, "c": 7.404, "alpha": 114.28, "beta": 114.93, "gamma": 90.18}, "sites": [["Ag", "1a", 0, 0, 0], ["Ag", "1a", 0.2512, 0.7408, 0.4913], ["Cd", "1a", 0.498, 0.5081, 0.9961], ["I", "1a", 0.642, 0.1481, 0.7129], ["Br", "1a", 0.1069, 0.6027, 0.7316], ["Br", "1a", 0.4114, 0.3689, 0.2547], ["Br", "1a", 0.8632, 0.8993, 0.2614]], "relaxed_in": "r²SCAN+rVV10", "starting_structure": "a calculated one from the Open Quantum Materials Database"}, "values": {"r²SCAN_gap_without_the_coupling_eV": 2.11, "r²SCAN_gap_with_the_coupling_eV": 2.0, "valence_top_at": "near k = (0, 0.02, 0.02)", "conduction_bottom_at": "Γ", "valence_split_off_energy_eV": 0.35, "valence_spin_splitting_meV": 16, "valence_spin_splitting_coefficient_α_eV_Å": 0.24, "conduction_spin_splitting_meV": 0, "conduction_spin_splitting_coefficient_α_eV_Å": 0.13}, "ground_state": {"method": "r²SCAN+rVV10", "program": "dft", "energy_above_hull_meV_per_atom": 73, "magnetic_order": "none"}, "notes_on_the_results": {"notes": ["Without the coupling, the valence edge at Γ has three levels within 130 meV. With it, the second pair of levels there lies 85 meV lower than the first, and the third 404 meV lower. That fits one threefold level which the crystal field has split, with a split-off energy of 349 meV, though the levels' orbitals weren't examined.", "Without the coupling, the conduction edge isn't a threefold level that lies clear of the other bands, so it gets no split-off energy.", "Spins at the valence edge: the band's two branches lie 16 meV apart. The edge lies 0.039 Å⁻¹ from Γ, where time reversal makes them meet, and 3.4 meV higher than the band there. Near Γ they part by 2αk, with a linear coefficient α of 0.24 eV Å along [3 3 2], 0.18 along [3 −3 −1], and next to nothing at right angles to both. The spins circle round the point at right angles to k, in Rashba's pattern. Their component along any one axis makes up at most 75% of their squared length, with each direction of k weighted by its splitting squared. But the spin–orbit field that splits the branches keeps less to one axis than the spins do, since they follow it more fully along some axes than along others. The field's share, which is the largest α² over the sum of α² along α's three principal axes, is 66%, and counts as the overall share. Rashba's pattern makes up 86% of the spins' squared length, with the same weights.", "Spins at the conduction edge: the band's two branches lie within 1 meV of each other. Near Γ they part by 2αk, with a linear coefficient α of 0.13 eV Å along [2 −2 1], 0.10 roughly along [2 3 3], and next to nothing at right angles to both. The spins circle round the point at right angles to k, in Rashba's pattern. Their component along any one axis makes up at most 62% of their squared length, with each direction of k weighted by its splitting squared. Rashba's pattern makes up 95% of the spins' squared length, with the same weights."]}, "run_times": {"this_property": ["r²SCAN single point, 2 runs (7 atoms): 5 s (48 k-points) and 16 s (180 k-points) on 4 vCPUs (AMD EPYC).", "r²SCAN single point with band energies (7 atoms, 48 k-points, bands at 196 k-points): 17 s on 16 vCPUs (Intel Xeon).", "r²SCAN single point with band energies (7 atoms, 48 k-points, bands at 7 k-points): 18 s on 4 vCPUs (Intel Xeon).", "r²SCAN+SOC single point with band energies (7 atoms, 48 k-points, with a search for the band edges over many further k-points): 2.0 min on 16 vCPUs (Intel Xeon).", "Together these used 40 vCPU-minutes."]}}